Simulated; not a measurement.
{"formula": "Fe4Al3", "space_group": "I4/mmm", "property": "magnetocrystalline anisotropy and orbital moments", "method": {"name": "r²SCAN with spin–orbit coupling, in the projected form, by second variation, summed by tetrahedra", "program": "dft", "known_error": "On 20 ferromagnetic metals in our tests, given their measured structures and orders, it had the measured easy direction for 16 and the anisotropy constant within a factor of two for 10, but another order can reverse its sign. r²SCAN has no unique form for spins that can tilt. On 60 random magnets with small cells, in the DFT code but with smearing, older PAW data and coarser k-meshes, the spin–orbit part in its multicollinear form, which we trust less, differed from the projected form's by a median of 21%, and had the other sign for 6. In the projected form, second variation came within 10% of self-consistent runs for 56 of the 58 of those that had both."}, "notes": ["In the calculated order, spins are parallel out to 4.59 Å, and opposed in all of the Fe1–Fe1 pairs at 4.78 Å and in none of the Fe1–Fe2 pairs at 4.98 Å. An element's sites are numbered as they come in the structure. The real crystal's pattern can be another.", "The anisotropy is for 0 K, and includes the dipolar energy. We haven't tested the orbital moments against measurements.", "The remaining notes are on the crystal's structure and ground state.", "r²SCAN puts the magnetic metals Cr, Fe and Co too low in energy beside many of their compounds, so one that has been made can seem unstable, most of all where that element is among its competing phases.", "r²SCAN can give a metal moments that are too large, or that the real one lacks, and can choose the wrong order."], "values": {"anisotropy_constant_MJ_per_m3": -0.71, "anisotropy_energy_meV_per_magnetic_atom": -0.099, "easy_plane_at_right_angles_to": "c", "direction_is_clear_of_the_k_point_error": true, "orbital_moments_μB": {"spins along c": {"Fe1": 0.053, "Fe2": 0.052, "Al1": -0.001}, "spins along a": {"Fe1": 0.05, "Fe2": 0.059, "Al1": -0.003}}}, "structure": {"cell": {"a": 3.05, "c": 19.151}, "sites": [["Fe", "4e", 0, 0, 0.1385], ["Fe", "4e", 0, 0, 0.4268], ["Al", "2a", 0, 0, 0], ["Al", "4e", 0, 0, 0.2931]], "relaxed_in": "r²SCAN", "starting_structure": "a calculated one from the Alexandria database"}, "ground_state": {"method": "r²SCAN", "program": "dft", "energy_above_hull_meV_per_atom": 38, "magnetic_order": "antiferromagnetic"}, "notes_on_the_results": {"notes": ["Spin–orbit coupling is added to the collinear state by second variation. In r²SCAN the spin moments within atomic spheres are Fe1 ±2.43, Fe2 ±2.70, Al1 ±0.11, Al2 ±0.05 μB.", "The spins lie in the plane at right angles to c. Along c they cost 0.099 meV per magnetic atom more, so K = −0.71 MJ/m³, to within about 0.04 from the k-points and how they are summed.", "In meV per magnetic atom, the energy along a less that along c is made of +0.015 from spin–orbit coupling in second variation with smearing, +0.010 from removing the smearing and −0.124 from the dipolar fields between the atoms (without a sample's shape). Half the change in each element's spin–orbit energy is Fe +0.015, Al +0.000. That splits what two elements cause together equally between them, and would add up to the first part if second order were exact. The shares leave out what removing the smearing adds, so they are at best a rough guide to which element causes the anisotropy.", "Orbital moments are means over a site's atoms, projected on orthogonalised (Löwdin) atomic orbitals, in second variation, and positive where parallel to the atom's spin.", "The dipolar part is summed over the spin density of the run without spin–orbit coupling. It leaves out each atom's field on itself, taking an atom to be all the points that lie nearest to it.", "In its projected form, r²SCAN sees the spin density only along the direction that is being tested, so a tilt of the spins away from that direction has no exchange field.", "The finest k-mesh has 1,936 points. The directions' energies are summed on it by tetrahedra, which have no smearing but converge more slowly with the k-mesh. The density, the spin and orbital moments and the elements' shares have a Gaussian smearing of 0.1 eV. The PAW data and the cutoff, of 561 eV, are the defaults of the DFT code."]}, "run_times": {"this_property": ["r²SCAN single point (14 atoms, 242 k-points, spin-polarised): 22 s on 4 vCPUs (Intel Xeon).", "NumPy and SciPy, dipolar sum over the spin density: 8 s on 4 vCPUs (Intel Xeon).", "r²SCAN single point with force-theorem magnetic anisotropy, continued from the converged state, 2 runs (14 atoms, 242 k-points, spin-polarised): 1.7 min and 5.5 min (1,936-point k-mesh for the non-self-consistent bands) on 4 vCPUs (Intel Xeon).", "Together these used 31 vCPU-minutes."]}}